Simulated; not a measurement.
{"formula": "CdSnAs2", "space_group": "I-42d", "property": "sound speeds, the Debye temperature, and rough estimates of the thermal conductivity", "method": {"name": "Christoffel's equation for sound, starting from the crystal as relaxed in MS2", "program": "VASP 6.6.1", "run_in": "MS2", "by_quantity": ["Debye temperature, longitudinal speed of sound, transverse speed of sound: MS2, from the elastic constants"], "in_general": "The elastic constants, from strained cells in the ground state's own method, give the speeds and the Debye temperature. Cahill's model gives the conductivity of a glass, and Slack's formula a rough one for the crystal, with no scattering calculated and the anharmonicity guessed from Poisson's ratio. In our test on 51 measured crystals, with r²SCAN's elastic constants, Slack's was typically off by a factor of 2.6, either way. The ground state's own program gives the stresses. Our own scripts fit the elastic constants to them, and apply the published formulas."}, "values": {"longitudinal_sound_speed_of_a_polycrystal_in_km/s": 3.88, "shear_sound_speed_of_a_polycrystal_in_km/s": 2.06, "Debye_mean_of_the_sound_speeds_in_km/s": 2.28, "highest_sound_speed_in_any_direction_in_km/s": 4.11, "lowest_sound_speed_in_any_direction_in_km/s": 1.65, "acoustic_impedance_of_a_polycrystal_in_MRayl": 21.6, "Debye_temperature_from_the_elastic_constants_in_K": 222, "least_lattice_thermal_conductivity_at_300_K_by_Cahill's_model_in_W/(m_K)": 0.46, "lattice_thermal_conductivity_at_300_K_by_Slack's_formula_in_W/(m_K)": 2.5}, "structure": {"cell": {"a": 6.132, "c": 12.058}, "sites": [["Cd", "4a", 0, 0, 0], ["Sn", "4b", 0, 0, 0.5], ["As", "8d", 0.2512, 0.25, 0.125]], "relaxed_in": "MS2", "starting_structure": "a calculated one from the Materials Project"}, "notes_on_the_results": {"notes": ["Sound, from the elastic constants by VASP's MS2: in a polycrystal 3.88 km/s lengthwise and 2.06 in shear, from a bulk modulus of 52.5 GPa, a shear modulus of 23.6 GPa and a density of 5.58 g/cm³. Its acoustic impedance is 21.6 MRayl.", "The three waves' speeds in km/s are 3.63, 2.38 and 2.37 along a; 3.59, 2.38 and 2.38 along c. Over all directions they range from 1.65 to 4.11.", "Debye temperature: 222 K, from a mean speed of 2.28 km/s, which is over the single crystal's directions and weights the slowest waves most.", "Cahill's model gives 0.46 W/(m K) at 300 K for the conductivity that its lattice would have as a glass, which is roughly the least that it could have.", "Slack's formula gives 2.5 W/(m K) at 300 K, for 8 atoms in the primitive cell and a Grüneisen parameter of 1.80, which is only guessed from Poisson's ratio, 0.30. No scattering of phonons was calculated."]}, "run_times": {"this_calculation": ["The learned potential PET-OMat, finite-difference Hessian to precondition DFT's relaxation, 4 runs (8 atoms): 11 to 12 s each on 4 vCPUs (AMD EPYC), summing to 45 s.", "VASP, MS2 relaxation in a fixed cell for the elastic constants, 4 runs (8 atoms, 11×11×11 k-mesh): from 24 min (3 steps) to 64 min (4 steps) on 32 vCPUs (AMD EPYC), summing to 2.8 h.", "Together these used 89 vCPU-hours."]}}